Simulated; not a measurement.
{"material": "amorphous La₂O₃", "defect": "interstitial Al", "method": "These results are calculated by density functional theory, in the hybrid HSE06 unless a key names another functional. The film is modelled by 6 periodic cells, with no surface, which were chosen from 9 for a low energy and a wide gap. First the learned potential PET-MAD-S 1.6 quenched them from the melt at about 400 K/ps, with springs to keep hot anions from pairing. r²SCAN then aged each by keeping whichever of over 100 local disturbances lowered it, and r²SCAN+rVV10 relaxed it to zero stress. Plain r²SCAN then relaxed its atoms once more. Each site is a random hollow of a cell. The film only relaxes about the defect, and isn't melted or annealed with it, so an impurity that was there during growth may be bonded otherwise. The search can move the defect by a bond or more, and to another place at each charge. Our plane-wave PAW DFT code relaxed each charge at fixed volume and spin, first in r²SCAN (500 eV) from distorted starts and from the neighbouring charges' structures, and then in HSE06 (450 eV) from the best of those, at Γ. Spin–orbit coupling and zero-point motion are left out. Charged cells have Kumagai and Oba's correction, and vertical levels that of Gake et al., both in our own code, with the film's dielectric constants from perturbation theory in r²SCAN, at Γ in one to three of its cells.", "known_error": "In our tests, mostly on vacancies, H and main-group guests in oxides and nitrides, a site's thermodynamic level in HSE06 moved by 0.05 eV in VASP at the same structures (root mean square), by 0.2 in a cell four times as large, and by 0.2 with 60% more starts, which moved a mean of six sites by 0.1. Most hardly moved, and a few by 1 eV or more. Those starts moved HSE06's vertical levels by 0.4 eV, and formation energies in both HSE06 and r²SCAN by 0.2, apart from two sites in Si₃N₄. Where we compared them, HSE06's gaps of such cells lay from about 1.5 eV under measured ones (SiO₂ and AlN) to about 1 over (Nb₂O₅), so whether a level near an edge is in a real film's gap isn't settled.", "check_against_measurements": "In HSE06, eleven vertical levels in amorphous oxides were 0.9 eV from measured absorption, photoemission and detrapping energies (root mean square), which misses our bar of 0.6, though an absorption also has the attraction that these leave out. The error in a change was 1.2 eV, against 2.1 for predicting none. HSE06's thermodynamic levels in two silicate glasses failed against redox potentials in melts: under 80% of pairs were in order, and changes were worse than predicting none. A melt compensates each charge and these cells don't, and the errors follow the defect's charge, by about 1 eV for each unit.", "definitions": "A level is the Fermi level at which two relaxed charges are equal in energy, whatever barrier lies between them. A vertical level keeps the atoms of its first charge, and has no attraction between electron and hole. Each method's edges are its own highest filled and lowest empty levels of the same cell with nothing added. They can be tail states, and they and the film's own traps can lie on the miscoordinated atoms that a fast quench leaves. U is the level at which a charge gains an electron less that at which it loses one. It is given only at sites where every carrier is on or beside the defect, and the spin on the Al changes in both steps with no bond between anions made or broken, so its mean needn't be the difference of the mean levels. A carrier counts as spread if under about half of it lies in a sphere of 15 atoms' volume. So small a cell can't hold a shallow, hydrogen-like state. A state with no unpaired electron is spin-restricted. Each method has its own state of each charge, which is the lowest that it found, except that one with a spread carrier has to be 0.7 eV lower to count, and one with a carrier trapped elsewhere 0.5 eV. Charges that weren't tried can be lower, as the film itself can trap further carriers. A bond is any contact within 0.45 Å of the covalent radii's sum that no third atom bridges at over 80°. Formation energies have the Fermi level at the method's own valence edge, and exchange atoms with fcc Al. They leave out what the glass itself gained, where undoing the defect shows a gain. If the Al held all the change, its formal valence would be the charge. An atom's spin or share is that in its Voronoi cell.", "charges_tried": ["+3", "+2", "+1"], "site": "4 of 6", "caution": "Some of these results are doubtful; see the notes after them.", "place_angstrom": [4.14, 2.14, 10.32], "the_host_cells_atoms_by_number_of_bonds_in_r2scan": {"La": {"5": 1, "6": 29, "7": 12}, "O": {"3": 2, "4": 48, "5": 13}}, "structure_before_relaxing_made_from_the_r2scan_host": {"lattice_angstrom": [[11.757, 0.444, 0.135], [0.454, 12.668, -0.64], [0.139, -0.635, 12.331]], "positions_angstrom": {"La1": [8.71, 5.43, 1.19], "La2": [9.55, 11.95, 7.87], "La3": [7.86, 2.36, 2.75], "La4": [1.95, 3.36, 6.98], "La5": [11.93, 8.4, 2.04], "La6": [4.25, 1.99, 0.21], "La7": [7.84, 1.66, 11.31], "La8": [10.74, 0.7, 5.07], "La9": [5.92, 7.7, 11.26], "La10": [7.96, 8.59, 8.49], "La11": [1.58, 0.22, 9.69], "La12": [5.89, 8.88, 5.01], "La13": [4.77, 3.44, 4.09], "La14": [8.48, 4.96, 9.33], "La15": [11.64, 6.86, 7.69], "La16": [9.58, 9.23, 5.08], "La17": [0.75, 4.05, 10.49], "La18": [1.77, 1.39, 3.23], "La19": [6.97, 2.6, 7.31], "La20": [8.02, 5.66, 5.15], "La21": [7.64, 12.29, 4.85], "La22": [10.27, 7.35, 11.23], "La23": [2.16, 4.77, 1.53], "La24": [5.25, -0.96, 9.1], "La25": [11.74, 10.65, 10.45], "La26": [5.3, 6.48, 2.18], "La27": [1.14, 10.42, 6.13], "La28": [3.4, 10.69, 11.77], "La29": [4.45, 4.34, 10.56], "La30": [5.99, 12.09, 1.92], "La31": [3.02, 10.23, 2.89], "La32": [3.41, 8.79, 8.27], "La33": [8.03, 10.83, 11.3], "La34": [2.44, 7.03, 4.78], "La35": [10.4, 11.67, 1.53], "La36": [8.1, 8.89, 1.88], "La37": [10.56, 2.59, 7.92], "La38": [-0.41, 4.47, 4.18], "La39": [3.42, 0.09, 6.18], "La40": [2.16, 7.85, -0.99], "La41": [11.33, 1.46, 12.9], "La42": [5.42, 6.02, 7.64], "O43": [1.22, 5.28, 5.9], "O44": [2.26, 9.37, 10.19], "O45": [12.27, 3.6, 2.28], "O46": [11.42, 0.79, 2.72], "O47": [8.13, 8.54, 11.21], "O48": [9.83, 7.42, 1.35], "O49": [8.14, 11.16, 1.25], "O50": [3.04, 2.19, 5.17], "O51": [7.15, 7.37, 3.6], "O52": [9.23, 4.46, 3.45], "O53": [9.61, 6.99, 8.87], "O54": [2.68, 3.68, -0.59], "O55": [0.21, 11.49, 8.22], "O56": [11.57, 2.82, 5.55], "O57": [4.14, 5.89, 12.44], "O58": [7.67, 10.12, 3.98], "O59": [8.8, 4.18, 7.06], "O60": [11.78, 2.26, 10.63], "O61": [3.45, 11.12, 7.32], "O62": [9.78, 4.99, 11.3], "O63": [6.14, 4.03, 8.84], "O64": [3.19, -0.22, 2.12], "O65": [0.87, 6.11, 3.08], "O66": [4.05, 6.95, 9.64], "O67": [11.14, 9.86, 0.01], "O68": [1.39, 9.01, 4.0], "O69": [4.2, 7.62, 6.37], "O70": [7.09, 7.39, 6.56], "O71": [13.69, 14.31, 7.12], "O72": [5.5, 10.52, 0.1], "O73": [5.76, 9.51, 9.17], "O74": [6.49, 4.34, 2.66], "O75": [6.12, 1.35, 4.09], "O76": [7.22, -0.28, 10.12], "O77": [0.99, 5.61, 12.44], "O78": [6.4, 1.03, 0.96], "O79": [5.87, 2.76, 11.55], "O80": [8.88, 1.02, 6.71], "O81": [3.78, -0.25, 10.81], "O82": [12.29, 7.08, 9.96], "O83": [5.61, 0.5, 7.2], "O84": [6.84, 6.63, 9.42], "O85": [1.34, 8.31, 6.98], "O86": [6.98, 7.05, 0.62], "O87": [3.42, 2.74, 2.22], "O88": [8.81, 0.43, 3.86], "O89": [9.71, -0.54, 12.38], "O90": [10.12, 6.95, 5.48], "O91": [10.69, 11.2, 5.74], "O92": [6.01, 4.39, 5.95], "O93": [0.95, -0.69, 11.87], "O94": [3.63, 5.39, 3.43], "O95": [8.66, 2.35, 9.26], "O96": [4.29, 8.31, 3.43], "O97": [7.96, 10.53, 6.83], "O98": [9.0, 3.03, 0.78], "O99": [5.02, 11.23, 4.12], "O100": [2.27, 9.46, 0.83], "O101": [10.22, 9.7, 2.94], "O102": [9.67, 10.15, 9.38], "O103": [11.62, 4.51, 8.41], "O104": [2.73, 4.11, 9.02], "O105": [1.92, 11.98, 4.32], "Al106": [4.14, 2.14, 10.32]}}, "gap_in_hse06_ev": 4.81, "gap_in_r2scan_ev": 3.78, "levels": [{"charges": "+3/+2", "above_valence_edge_in_hse06_ev": 4.08, "below_conduction_edge_in_hse06_ev": 0.73, "above_valence_edge_in_r2scan_ev": 3.25, "notes_on_hse06": ["Here a carrier lies mainly on the film's atoms beyond the defect's first neighbours at charge +2, in a trap that the film has anyway or that the defect made."]}, {"charges": "+2/+1", "above_valence_edge_in_hse06_ev": 4.09, "below_conduction_edge_in_hse06_ev": 0.72, "above_valence_edge_in_r2scan_ev": 3.54, "notes_on_hse06": ["Here a carrier lies mainly on the film's atoms beyond the defect's first neighbours at charge +2, in a trap that the film has anyway or that the defect made."]}], "vertical_levels": [{"from_charge": "+1", "to_charge": "+2", "above_valence_edge_in_hse06_ev": 1.92, "below_conduction_edge_in_hse06_ev": 2.9}], "states_in_hse06": [{"charge": "+3", "unpaired_electrons": 0, "lowest_of_the_charges_tried_at_fermi_levels": "below 4.08 eV", "correction_included_in_hse06_ev": 0.71, "bonds_of_the_added_Al": "O at 1.73, O at 1.77, O at 1.78, O at 1.80 Å", "unpaired_electrons_tried_in_either_method": [0], "starts": {"HSE06": 1, "r²SCAN": 11}, "largest_force_ev_per_angstrom": 0.036, "relaxed_positions_of_atoms_that_moved_over_0.15_angstrom": {"La1": [9.5, 5.11, 1.04], "La2": [9.81, 11.9, 7.93], "La4": [1.63, 3.02, 6.85], "La5": [12.0, 8.5, 1.9], "La6": [4.4, 2.14, 0.87], "La7": [7.58, 1.98, 11.4], "La8": [10.58, 1.11, 5.36], "La9": [5.82, 8.23, 11.23], "La11": [1.29, 0.01, 9.28], "La12": [5.91, 8.79, 4.88], "La13": [4.57, 3.39, 4.24], "La14": [8.21, 5.18, 9.61], "La16": [9.76, 9.24, 5.17], "La17": [0.62, 3.77, 10.73], "La18": [1.73, 1.15, 3.42], "La19": [6.89, 2.69, 7.42], "La20": [8.02, 5.66, 5.33], "La21": [7.81, 12.24, 4.96], "La23": [1.96, 4.81, 1.49], "La24": [5.51, -0.54, 9.51], "La25": [11.77, 10.37, 10.55], "La26": [5.34, 6.28, 2.16], "La27": [1.15, 10.45, 5.63], "La28": [3.35, 10.89, 11.76], "La29": [4.97, 4.58, 10.77], "La30": [6.11, 12.03, 2.0], "La31": [3.29, 10.03, 2.58], "La32": [2.77, 8.88, 8.07], "La33": [8.3, 10.91, 11.37], "La35": [10.44, 11.71, 1.79], "La36": [8.27, 8.87, 1.93], "La37": [10.29, 2.84, 8.38], "La38": [-0.48, 4.7, 4.31], "La39": [3.76, -0.15, 6.15], "La40": [2.38, 7.86, -1.14], "La41": [11.25, 1.18, 12.75], "La42": [5.25, 6.16, 7.61], "O44": [3.6, 9.19, 10.22], "O45": [11.7, 4.15, 0.94], "O47": [8.08, 8.29, 11.79], "O49": [8.2, 11.18, 1.39], "O50": [3.1, 1.95, 5.37], "O51": [7.08, 7.21, 3.39], "O52": [9.07, 4.4, 3.52], "O54": [2.9, 3.67, -0.72], "O55": [0.34, 10.85, 8.15], "O56": [11.95, 3.01, 5.06], "O57": [4.55, 6.27, 12.41], "O58": [7.84, 9.98, 4.15], "O59": [8.71, 4.27, 7.16], "O60": [11.49, 2.07, 10.42], "O61": [3.15, 11.13, 7.15], "O62": [10.17, 5.02, 11.12], "O63": [6.03, 4.3, 8.76], "O64": [3.46, 0.19, 1.93], "O66": [3.72, 6.15, 9.44], "O67": [10.94, 9.84, 0.18], "O68": [1.53, 8.98, 3.69], "O69": [4.04, 7.87, 6.43], "O71": [12.38, 14.08, 6.81], "O72": [5.14, 10.34, 0.69], "O73": [6.52, 10.08, 9.8], "O74": [5.76, 3.69, 2.19], "O75": [6.01, 1.3, 4.23], "O76": [7.59, -0.1, 10.19], "O77": [1.12, 5.74, 12.22], "O79": [5.31, 1.99, 10.6], "O80": [8.83, 1.15, 6.94], "O81": [3.49, 0.12, 10.85], "O82": [12.56, 8.16, 9.72], "O83": [5.8, 0.3, 7.34], "O84": [6.61, 6.96, 9.4], "O85": [1.09, 8.23, 6.51], "O86": [7.03, 5.03, -0.68], "O87": [2.84, 2.88, 2.41], "O88": [8.79, 0.59, 3.98], "O89": [9.91, -0.75, 12.56], "O90": [10.18, 6.88, 5.64], "O91": [10.74, 11.45, 5.44], "O93": [0.92, -0.9, 11.51], "O95": [8.31, 2.71, 9.41], "O96": [4.31, 8.12, 3.34], "O97": [8.44, 10.48, 6.87], "O98": [8.97, 2.8, 0.85], "O99": [5.22, 11.05, 4.09], "O100": [2.09, 9.63, 0.6], "O102": [9.66, 10.09, 9.6], "O103": [11.91, 4.59, 8.58], "O104": [2.71, 2.04, 8.88], "O105": [2.33, 11.83, 4.11], "Al106": [3.56, 1.84, 10.37]}}, {"charge": "+2", "unpaired_electrons": 1, "carriers": "some trapped elsewhere in the film", "lowest_of_the_charges_tried_at_fermi_levels": "above 4.08 eV and below 4.09 eV", "correction_included_in_hse06_ev": 0.49, "bonds_of_the_added_Al": "O at 1.73, O at 1.77, O at 1.78, O at 1.78 Å", "atoms_with_most_spin": [{"atom": "La4", "spin": 0.21, "from_the_added_atom_angstrom": 4.2, "bonds": "O at 2.37, O at 2.38, O at 2.44, O at 2.51, O at 2.52, O at 2.73 Å"}, {"atom": "La42", "spin": 0.18, "from_the_added_atom_angstrom": 5.4, "bonds": "O at 2.31, O at 2.39, O at 2.44, O at 2.46, O at 2.51, O at 2.68 Å"}, {"atom": "La13", "spin": 0.12, "from_the_added_atom_angstrom": 6.3, "bonds": "O at 2.35, O at 2.37, O at 2.37, O at 2.43, O at 2.60, O at 2.64 Å"}], "unpaired_electrons_tried_in_either_method": [1], "starts": {"HSE06": 2, "r²SCAN": 27}, "largest_force_ev_per_angstrom": 0.019, "relaxed_positions_of_atoms_that_moved_over_0.15_angstrom": {"La1": [9.54, 5.12, 1.09], "La2": [9.78, 11.95, 7.9], "La3": [7.73, 2.41, 2.82], "La4": [1.71, 3.12, 6.84], "La5": [11.96, 8.52, 1.93], "La6": [4.39, 2.18, 0.88], "La7": [7.55, 2.02, 11.39], "La8": [10.63, 1.09, 5.36], "La9": [5.77, 8.3, 11.05], "La10": [8.05, 8.69, 8.38], "La11": [1.26, 0.01, 9.25], "La12": [5.91, 8.8, 4.85], "La13": [4.56, 3.41, 4.32], "La14": [8.2, 5.21, 9.6], "La17": [0.58, 3.79, 10.76], "La18": [1.72, 1.19, 3.4], "La19": [6.9, 2.72, 7.41], "La20": [8.08, 5.69, 5.31], "La21": [7.79, 12.3, 4.93], "La23": [2.07, 4.92, 1.42], "La24": [5.47, -0.52, 9.47], "La25": [11.74, 10.38, 10.5], "La26": [5.35, 6.22, 2.17], "La27": [1.14, 10.42, 5.68], "La28": [3.29, 10.94, 11.8], "La29": [4.89, 4.56, 10.74], "La31": [3.25, 10.03, 2.63], "La32": [2.83, 8.81, 8.13], "La33": [8.27, 10.93, 11.34], "La35": [10.42, 11.74, 1.75], "La37": [10.32, 2.88, 8.35], "La38": [-0.44, 4.7, 4.25], "La39": [3.71, -0.15, 6.16], "La40": [2.34, 7.9, -1.05], "La41": [11.23, 1.2, 12.71], "La42": [5.28, 6.15, 7.54], "O44": [3.57, 9.28, 10.28], "O45": [11.69, 4.17, 0.91], "O46": [11.51, 0.89, 2.57], "O47": [8.04, 8.32, 11.75], "O50": [3.06, 1.9, 5.32], "O51": [7.1, 7.25, 3.37], "O52": [9.08, 4.41, 3.48], "O54": [2.83, 3.65, -0.81], "O55": [0.28, 10.87, 8.13], "O56": [11.96, 3.02, 5.03], "O57": [4.04, 5.79, 12.64], "O58": [7.79, 10.06, 4.09], "O59": [8.77, 4.35, 7.21], "O60": [11.48, 2.08, 10.4], "O61": [3.12, 11.1, 7.15], "O62": [10.1, 5.01, 11.13], "O63": [6.05, 4.34, 8.74], "O64": [3.47, 0.24, 1.93], "O66": [3.92, 6.47, 9.56], "O67": [10.92, 9.86, 0.16], "O68": [1.52, 8.95, 3.73], "O69": [4.1, 7.9, 6.42], "O70": [7.08, 7.5, 6.45], "O71": [12.34, 14.05, 6.81], "O72": [5.11, 10.31, 0.64], "O73": [6.51, 10.06, 9.73], "O74": [5.76, 3.7, 2.22], "O75": [6.02, 1.26, 4.22], "O76": [7.54, -0.07, 10.18], "O77": [0.94, 5.81, 12.16], "O79": [5.28, 2.01, 10.56], "O80": [8.83, 1.19, 6.91], "O81": [3.49, 0.12, 10.87], "O82": [12.61, 8.18, 9.72], "O83": [5.78, 0.32, 7.33], "O84": [6.69, 7.02, 9.32], "O85": [1.16, 8.21, 6.56], "O86": [6.87, 5.08, -0.69], "O87": [2.82, 2.93, 2.38], "O88": [8.83, 0.62, 3.96], "O89": [9.88, -0.73, 12.52], "O91": [10.72, 11.44, 5.46], "O92": [6.18, 4.36, 5.76], "O93": [0.88, -0.89, 11.48], "O95": [8.33, 2.73, 9.41], "O96": [4.31, 8.12, 3.33], "O97": [8.4, 10.52, 6.83], "O98": [8.94, 2.84, 0.83], "O99": [5.13, 11.05, 4.06], "O100": [2.05, 9.63, 0.65], "O102": [9.64, 10.14, 9.56], "O103": [11.97, 4.62, 8.59], "O104": [2.75, 1.93, 8.8], "O105": [2.25, 11.85, 4.12], "Al106": [3.54, 1.81, 10.34]}}, {"charge": "+1", "unpaired_electrons": 0, "carriers": "on or beside the defect", "lowest_of_the_charges_tried_at_fermi_levels": "above 4.09 eV", "correction_included_in_hse06_ev": 0.15, "bonds_of_the_added_Al": "O at 1.80, O at 1.81, O at 1.89, La at 3.69 Å", "other_minima": [{"uncorrected_energy_over_this_in_hse06_ev": -0.13, "unpaired_electrons": 2, "carriers": "some trapped elsewhere in the film"}], "unpaired_electrons_tried_in_either_method": [0, 2], "starts": {"HSE06": 2, "r²SCAN": 35}, "largest_force_ev_per_angstrom": 0.018, "relaxed_positions_of_atoms_that_moved_over_0.15_angstrom": {"La1": [9.38, 5.15, 1.05], "La2": [9.76, 11.93, 7.91], "La4": [1.68, 2.96, 6.86], "La5": [11.99, 8.52, 1.91], "La6": [4.39, 2.33, 0.8], "La7": [7.54, 2.02, 11.38], "La8": [10.63, 1.05, 5.38], "La9": [5.8, 8.35, 11.14], "La10": [8.02, 8.7, 8.38], "La11": [1.3, -0.01, 9.29], "La12": [5.9, 8.74, 4.78], "La13": [4.59, 3.39, 4.25], "La14": [8.19, 5.19, 9.58], "La16": [9.8, 9.24, 5.14], "La17": [0.5, 3.85, 10.79], "La18": [1.74, 1.12, 3.44], "La21": [7.79, 12.19, 4.89], "La22": [10.23, 7.5, 11.22], "La23": [1.93, 4.78, 1.59], "La24": [5.43, -0.49, 9.46], "La25": [11.76, 10.4, 10.51], "La26": [5.24, 6.18, 1.98], "La27": [1.2, 10.41, 5.72], "La28": [3.34, 11.01, 11.77], "La29": [4.93, 4.67, 10.8], "La31": [3.26, 10.07, 2.61], "La32": [2.87, 8.68, 8.13], "La33": [8.25, 10.96, 11.34], "La35": [10.43, 11.73, 1.75], "La37": [10.3, 2.84, 8.35], "La38": [-0.46, 4.68, 4.36], "La39": [3.74, -0.12, 6.28], "La40": [2.38, 7.94, -1.07], "La41": [11.22, 1.22, 12.71], "La42": [5.31, 6.16, 7.55], "O43": [1.3, 5.15, 5.96], "O44": [3.5, 9.3, 10.27], "O45": [11.62, 4.18, 0.87], "O46": [11.49, 0.9, 2.6], "O47": [8.09, 8.39, 11.76], "O49": [8.17, 11.24, 1.39], "O50": [3.1, 1.93, 5.35], "O51": [7.06, 7.16, 3.26], "O54": [3.95, 4.6, 0.51], "O55": [0.26, 10.93, 8.16], "O56": [11.97, 3.0, 5.11], "O57": [4.69, 6.62, 12.24], "O58": [7.86, 9.9, 4.13], "O60": [11.45, 2.09, 10.39], "O61": [3.11, 11.0, 7.16], "O62": [10.09, 5.09, 11.11], "O63": [6.01, 4.28, 8.73], "O64": [3.41, 0.2, 1.99], "O66": [3.67, 6.55, 9.24], "O67": [10.97, 9.87, 0.16], "O68": [1.51, 8.99, 3.72], "O69": [4.1, 7.83, 6.33], "O70": [7.08, 7.48, 6.44], "O71": [12.46, 14.12, 6.83], "O72": [5.16, 10.49, 0.58], "O73": [6.52, 10.13, 9.64], "O74": [5.93, 3.72, 2.4], "O75": [6.08, 1.3, 4.26], "O76": [7.55, -0.05, 10.19], "O77": [1.17, 5.74, 12.26], "O79": [5.23, 2.09, 10.66], "O80": [8.9, 1.17, 6.94], "O81": [3.52, 0.15, 10.87], "O82": [12.49, 8.13, 9.78], "O83": [5.93, 0.23, 7.29], "O84": [6.64, 6.97, 9.34], "O85": [1.12, 8.18, 6.57], "O86": [7.03, 5.08, -0.67], "O87": [2.81, 2.85, 2.46], "O88": [8.85, 0.57, 4.0], "O89": [9.87, -0.73, 12.52], "O90": [10.18, 6.87, 5.64], "O91": [10.78, 11.44, 5.47], "O93": [0.88, -0.87, 11.51], "O95": [8.31, 2.73, 9.38], "O96": [4.27, 8.13, 3.25], "O97": [8.51, 10.43, 6.81], "O98": [8.94, 2.84, 0.8], "O99": [5.26, 11.07, 4.09], "O100": [2.07, 9.64, 0.67], "O102": [9.63, 10.11, 9.6], "O103": [11.93, 4.57, 8.58], "O104": [3.27, 1.34, 8.39], "O105": [2.32, 11.83, 4.18], "Al106": [3.53, 1.87, 10.09]}}], "notes_on_the_results": {"caution": ["This cell began to crystallise in the search, at one charge or more, by the strength of its Bragg reflections. So its levels and bonds needn't be an amorphous film's, and its searched states are given no formation energy."]}}